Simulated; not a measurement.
{"formula": "Ba2TiO4", "space_group": "P2_1/c", "property": "core-level binding energy in X-ray photoemission", "of": {"line": "O 1s"}, "method": {"name": "HSE06 without the valence electrons' spin–orbit coupling, with a core electron taken out of one atom in a supercell of 56 atoms, and the valence electrons relaxed (ΔSCF)", "program": "dft", "known_error": "In our tests without moments, this calculation in HSE06 missed 25 measured lines of B to Ti by 0.45 eV on average, mostly on the low side."}, "notes": ["The hole leaves the supercell charged. The DFT code adds 0.56 eV for its periodic images, with the electrons' permittivity of 3.5 to 3.7 that it gives in r²SCAN.", "Counted from the valence band's top, an energy tells as much of that top as of the atom's charge, and a spectrum that is counted from the Fermi level would lie higher.", "The sites of O are numbered as the structure lists them, and a value without a site is the mean over its atoms.", "The energies are the calculation's own, with no measured line to set their scale. In the supercell, the DFT code's search for a lower state of the electrons was off. Satellites, vibrations and surfaces are left out.", "The remaining notes are on the crystal's structure and ground state.", "In a wide-gap oxide of Ti, V, Nb, Ta, Mo or W, the gap in r²SCAN is typically 0 to 15% below the measured edge of absorption, by our tests."], "structure": {"cell": {"a": 6.148, "b": 7.682, "c": 11.873, "beta": 117.45}, "sites": [["Ba", "4e", 0.0251, -0.0011, 0.3007], ["Ba", "4e", 0.3069, 0.1594, 0.0743], ["Ti", "4e", 0.3434, 0.72, 0.0828], ["O", "4e", 0.1424, 0.6755, 0.6375], ["O", "4e", 0.2591, 0.6813, 0.4281], ["O", "4e", 0.2791, 0.0091, 0.5655], ["O", "4e", 0.3336, 0.2397, 0.8116]], "relaxed_in": "r²SCAN", "starting_structure": "a measured one from the Crystallography Open Database"}, "values": {"binding_energy_from_the_valence_band_top_eV": 526.02, "binding_energy_from_the_valence_band_top_by_site_eV": {"O1": 526.04, "O2": 526.12, "O3": 525.91, "O4": 526.02}, "counted_from": "the valence band's top"}, "ground_state": {"method": "r²SCAN", "program": "dft", "energy_above_hull_meV_per_atom": 0, "magnetic_order": "none"}, "notes_on_the_results": {"notes": ["The same calculation in plain r²SCAN gives a mean of 527.43 eV. Part of that difference is the core's own, and alike in all of the element's crystals.", "The energies include +0.06 eV, by which a finer search of the k-points moves their zero in the ground state's own functional."]}, "run_times": {"this_property": ["HSE06 single point (28 atoms, 18 k-points): 43 s on 16 vCPUs (AMD EPYC).", "r²SCAN DFPT permittivity and Born charges with their ground state (28 atoms, 24 k-points, further k-points of its own for the field's response): 57 s on 16 vCPUs (AMD EPYC).", "pydefect, image-charge correction: 2 s on 4 vCPUs (AMD EPYC).", "HSE06 ΔSCF core-level binding energy from a ground state and a spin-polarised core-hole run, 4 runs (56 atoms, 9 k-points): 32 to 38 min each on 32 vCPUs (AMD EPYC), summing to 2.3 h.", "r²SCAN single point (28 atoms, 18 k-points): 8 s on 4 vCPUs (AMD EPYC).", "r²SCAN ΔSCF core-level binding energy from a ground state and a spin-polarised core-hole run, 4 runs (56 atoms, 9 k-points): 83 s to 1.9 min each on 16 vCPUs (AMD EPYC), summing to 6.6 min.", "Together these used 77 vCPU-hours."]}}